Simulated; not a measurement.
{"formula": "ZnGa3Al", "space_group": "P-1", "property": "relaxed structure and formation energy", "method": {"name": "r²SCAN", "program": "dft", "known_error": "On alloys and other crystals with few anions or none in our tests, it missed measured formation enthalpies by 0.05 eV per atom and volumes by 1.5% on average. Its competing phases and elements may have used any of our builds. Put on one zero, their energies agreed within 0.13 meV per atom in nine of ten, but about one magnetic run in fifty ended in another state."}, "notes": ["The hull is built from a list of measured and predicted phases of these elements, in the same method. Most of those were relaxed by a learned potential and then loosely by DFT, which in a few left the potential's cell as it was.", "The states at the Fermi level are averaged over about 0.1 eV.", "A label such as Ga1 counts that element's sites, in the structure's order.", "The formation energy is relative to hcp Zn, α-Ga and fcc Al.", "Our list of phases has no other structure of this formula, so none was compared."], "structure": {"cell": {"a": 5.158, "b": 5.429, "c": 6.967, "alpha": 115.91, "beta": 94.63, "gamma": 97.84}, "sites": [["Zn", "2i", 0.0869, 0.3976, 0.217], ["Ga", "2i", 0.0891, 0.8893, 0.1994], ["Ga", "2i", 0.2977, 0.3662, 0.5905], ["Ga", "2i", 0.4851, 0.2481, -0.0001], ["Al", "2i", 0.2942, 0.8638, 0.5845]], "relaxed_in": "r²SCAN", "before_relaxation": {"source": "a calculated one from the Alexandria database", "space_group": "P-1", "cell": {"a": 5.059, "b": 5.458, "c": 7.242, "alpha": 111.91, "beta": 97.05, "gamma": 102.22}, "sites": [["Zn", "2i", 0.0851, 0.3988, 0.2198], ["Ga", "2i", 0.0985, 0.8907, 0.1994], ["Ga", "2i", 0.2981, 0.358, 0.5913], ["Ga", "2i", 0.4853, 0.2517, 0.0114], ["Al", "2i", 0.301, 0.8667, 0.5986]]}}, "values": {"formation_energy_eV_per_atom": 0.102, "energy_above_hull_meV_per_atom": 102, "cohesive_energy_eV_per_atom": 2.61, "band_gap_eV": 0.0, "states_at_fermi_level_per_eV_per_atom": 0.31, "unenhanced_sommerfeld_coefficient_mJ_per_K2_per_mol_of_atoms": 0.73, "density_g_per_cm3": 5.83, "volume_Å3_per_atom": 17.17, "magnetic_order": "none", "dimensions_of_bonding": 3, "is_polar": false, "nearest_neighbours_Å": {"Zn–Ga": 2.63, "Zn–Al": 2.69}, "neighbours": {"Zn": "8 Ga (6 at 2.63 to 2.82 and 2 at 3.17 to 3.20 Å) and 2 Al at 2.69 and 3.03 Å", "Ga1": "3 Zn (1 at 2.63, 1 at 2.71 and 1 at 2.72 Å), 4 Ga at 2.71 to 3.09 Å and 3 Al (1 at 2.72, 1 at 2.87 and 1 at 3.24 Å)", "Ga2": "3 Zn (1 at 2.65, 1 at 2.82 and 1 at 3.20 Å), 4 Al (3 at 2.70 to 2.72 and 1 at 3.07 Å) and 5 Ga at 2.72 to 3.29 Å [distorted cuboctahedron]", "Ga3": "2 Zn at 2.65 and 3.17 Å, 6 Ga at 2.71 to 3.29 Å and 1 Al at 2.72 Å", "Al": "2 Zn at 2.69 and 3.03 Å, 8 Ga at 2.70 to 3.24 Å and 1 Al at 3.02 Å"}, "shortest_distances_of_other_pairs_Å": {"Zn–Zn": 3.74}, "lowest_mixture_of_other_formulas": [{"formula": "Ga", "share_of_atoms": 0.6}, {"formula": "Al", "share_of_atoms": 0.2}, {"formula": "Zn", "share_of_atoms": 0.2}], "energy_above_that_mixture_meV_per_atom": 102}, "notes_on_the_results": {"notes": ["DFT reaches this structure both by itself and after a learned potential has taken the relaxation's first steps. No distortion of lower symmetry was looked for, except any that an order of spins or orbitals brings, so the crystal may be unstable against one.", "No moments survive from a start with parallel spins."]}, "run_times": {"relaxation_and_ground_state": ["The learned potential PET-MAD, first guess at the structure, which DFT may not use (10 atoms): 13 s on 4 vCPUs (Intel Xeon).", "r²SCAN single point, 2 runs (10 atoms, 60 k-points, spin-polarised): 14 to 15 s each on 4 vCPUs (AMD EPYC).", "r²SCAN single point, 3 runs (10 atoms): from 9 s (225 k-points, light settings) to 16 s (560 k-points) on 16 vCPUs (AMD EPYC), summing to 38 s.", "r²SCAN relaxation, 5 runs (10 atoms): from 11 s (96 k-points, 8 steps) to 47 s (560 k-points, 10 steps) on 16 vCPUs (AMD EPYC), summing to 2.6 min.", "r²SCAN single point with band energies (10 atoms, 280 k-points, bands at 694 k-points): 17 s on 16 vCPUs (AMD EPYC).", "Together these used 59 vCPU-minutes."]}}